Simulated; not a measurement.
{"formula": "BaSrS2", "space_group": "P6_3/mmc", "property": "effective masses", "method": {"name": "r²SCAN+rVV10 without spin–orbit coupling or phonons, as the bare bands' conductivity masses, averaged over each edge's carriers at 300 K", "program": "The DFT code and BoltzTraP2 26.3.1", "known_error": "In our tests against HSE06 with spin–orbit coupling, r²SCAN's mean masses were 8% off for the electrons of 12 semiconductors and 13% off for the holes of nine, which were mostly too light."}, "notes": ["A carrier's mass is the harmonic mean over directions.", "The distance to the next band is the least at one k-point, among the states within 0.1 eV of the edge.", "The remaining notes are on the crystal's structure and ground state.", "The gap in r²SCAN+rVV10 is typically 20 to 30% too narrow, by our tests."], "caution": "The crystal's structure or ground state is in some doubt; see the notes after the results.", "values": {"electron_mass_mₑ": 0.58, "electron_masses_by_direction_mₑ": {"in the ab plane": 0.66, "along c": 0.47}, "electron_density_of_states_mass_mₑ": 1.4, "effective_density_of_conduction_states_at_300_K_per_cm3": 3.9e+19, "conduction_bottom_at": "M", "distance_to_the_next_conduction_band_eV": 0.61, "hole_mass_mₑ": 0.66, "hole_masses_by_direction_mₑ": {"in the ab plane": 1.4, "along c": 0.32}, "hole_density_of_states_mass_mₑ": 0.79, "effective_density_of_valence_states_at_300_K_per_cm3": 1.8e+19, "valence_top_at": "Γ", "distance_to_the_next_valence_band_eV": 0.34}, "structure": {"cell": {"a": 4.317, "c": 14.661}, "sites": [["Ba", "2c", "1/3", "2/3", 0.25], ["Sr", "2a", 0, 0, 0], ["S", "4f", "1/3", "2/3", 0.6169]], "relaxed_in": "r²SCAN+rVV10", "starting_structure": "a calculated one from the Alexandria database"}, "ground_state": {"method": "r²SCAN+rVV10", "program": "dft", "energy_above_hull_meV_per_atom": 36, "magnetic_order": "none"}, "notes_on_the_results": {"notes": ["The remaining notes are on the crystal's structure and ground state.", "Another structure of this formula, one from Alexandria in space group R-3m, lies 23 meV per atom below the crystal."]}, "run_times": {"this_property": ["r²SCAN+rVV10 single point with band energies (8 atoms, 54 k-points, bands at 28 k-points): 11 s on 4 vCPUs (AMD EPYC).", "r²SCAN+rVV10 single point with band energies, 5 runs (8 atoms, 54 k-points): from 8 s (bands at 129 k-points) to 10 s (bands at 320 k-points) on 16 vCPUs (AMD EPYC), summing to 43 s.", "BoltzTraP2, band interpolation and Boltzmann transport (8 atoms, 6 bands, 451 irreducible k-points): 24 s on 4 vCPUs (AMD EPYC).", "Together these used 14 vCPU-minutes."]}}